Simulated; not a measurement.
{"formula": "GaAl3N4", "space_group": "Cm", "property": "point defect", "of": {"defect": "Mg on Ga's site"}, "method": {"name": "HSE06 supercell at one k-point, with the atoms held where r²SCAN left them after a search in PBEsol, and corrected for its size", "program": "VASP 6.6.1, with our DFT code for the band gap and the permittivities, and pydefect 0.10.1 for the correction", "known_error": "Only two deep acceptors' levels were checked, which were 0.06 and 0.13 eV deeper than measured; it binds localised holes less deeply than our study in r²SCAN, by up to 2 eV in the widest gaps."}, "notes": ["Charges from +1 to −1 were calculated, in a supercell of 64 atoms whose images lie 9.7 Å apart. There, at one mean-value k-point, away from Γ, VASP relaxed seven defect structures with PBEsol, and then, with r²SCAN, the best at each charge that the defect held. A relaxation stops, often at its first step in the second functional, once it is predicted to gain under 4 meV more in the first or 8 meV in the second, and that gain is counted. One that runs out of steps may have up to 50 meV left. The size correction (after Kumagai and Oba) uses a static permittivity of 8.1 to 9.4 by axis.", "Only the nearest neighbours are listed, so longer bonds may be left out.", "The remaining notes are on the crystal's structure and ground state.", "The gap in r²SCAN is typically 20 to 30% too narrow, by our tests."], "caution": "Some of these results are doubtful; see the notes after them.", "values": {"host_band_gap_eV": 4.89, "stable_charges": [0, -1], "further_charges_may_be_stable": true, "transition_levels": [{"charges": "0/-1", "above_valence_band_eV": 0.61, "below_conduction_band_eV": 4.28}]}, "structure": {"cell": {"a": 11.437, "b": 3.125, "c": 5.41, "beta": 118.23}, "sites": [["Ga", "2a", 0, 0, 0], ["Al", "2a", 0.2479, 0, 0.5825], ["Al", "2a", 0.4992, 0, 0.4999], ["Al", "2a", 0.7503, 0, 0.0836], ["N", "2a", 0.1937, 0, 0.1936], ["N", "2a", 0.4357, 0, 0.7633], ["N", "2a", 0.6886, 0, 0.6899], ["N", "2a", 0.9389, 0, 0.2791]], "relaxed_in": "r²SCAN", "starting_structure": "an ordered model of a disordered alloy, made by putting other elements into a structure from the Materials Project or the Crystallography Open Database and relaxing it with the learned potential PET-OMat"}, "ground_state": {"method": "r²SCAN", "program": "our DFT code", "energy_above_hull_meV_per_atom": 5, "magnetic_order": "none"}, "notes_on_the_results": {"notes": ["VASP then ran HSE06 on two of the defect's structures and on the perfect cell, with the atoms held. Those are the states that were stable in r²SCAN or might become so, and the hybrid hasn't tested any other charge. The valence-band top is the perfect cell's highest level, moved by r²SCAN's step from its k-point to the true top, and the gap of 4.9 eV is HSE06's by our DFT code.", "As the Fermi level rises through the gap, the defect's charge goes from 0 to −1. (0/−1) lies 0.61 eV above the valence-band top and 4.28 eV below the conduction-band bottom. No positive state was found to be stable in the gap (but no starting structure put a second hole into the first one's distortion).", "Counting from the valence-band top, the study from r²SCAN's energies, in the same gap, has (0/−1) at 0.95 eV. That study's energy at a charge of 0 isn't plain r²SCAN's, whose self-interaction tends to spread a carrier. The trapped hole's energy is taken from its orbital, as calculated in the same structure without that carrier.", "At a charge of −1, it has 4 N at 2.01 to 2.05 Å, where Ga had 4 N at 1.94 Å. At a charge of 0, with one unpaired electron and 54% of the atoms' spin on one N, it has 4 N at 1.99 to 2.12 Å, where Ga had 4 N at 1.94 Å.", "With self-interaction taken out, the study in r²SCAN traps a hole 0.95 eV from the valence-band top, at a charge of 0. Methods can differ by half an eV or more on such a carrier, even on one structure.", "HSE06 often makes so wide a gap too narrow, by a few tenths of an eV or, in the widest, by over 2 eV, so levels may lie further from one edge or both than is given, and one just inside the true gap may be missed.", "Another form of this crystal is 3 meV per atom lower, so this one may be unstable to a distortion that this supercell can't hold."]}, "run_times": {"this_property": ["Our DFT code, r²SCAN single point (8 atoms, 120 k-points): 4 s on 4 vCPUs (Intel Xeon 6975P-C).", "Our DFT code, HSE06 single point (8 atoms, 72 k-points): 10 s on 16 vCPUs (AMD EPYC).", "Our DFT code, r²SCAN single point with band energies (8 atoms, 243 k-points, bands at 4 k-points): 7 s on 4 vCPUs (AMD EPYC 9R45).", "Our DFT code, r²SCAN DFPT Γ-point phonons, permittivity and Born charges with their ground state (8 atoms, 120 k-points, further k-points of its own for the field's response): 43 s on 4 vCPUs (Intel Xeon Platinum 8488C).", "pydefect, finite-size charge corrections, 10 runs: 2 to 3 s each on 4 vCPUs, summing to 23 s.", "Its runs, timed or not, include those on the perfect crystal, and the semilocal search for the defect's structures."]}}